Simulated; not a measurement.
{"formula": "ZrTi5N4", "space_group": "C2/m", "property": "relaxed structure and formation energy", "method": {"name": "r²SCAN", "program": "dft", "known_error": "On compounds other than oxides and halides in our tests, it missed measured formation enthalpies by 0.06 eV per atom and volumes by 1.6% on average. Its competing phases and elements may have used any of our builds. Put on one zero, their energies agreed within 0.13 meV per atom in nine of ten, but about one magnetic run in fifty ended in another state."}, "notes": ["A learned potential took the relaxation's first steps, and DFT finished it. No distortion of lower symmetry was looked for, except any that an order of spins or orbitals brings, so the crystal may be unstable against one.", "The hull is built from a list of measured and predicted phases of these elements, in the same method. Most of those were relaxed by a learned potential and then loosely by DFT, which in a few left the potential's cell as it was.", "In our tests the cohesive energies of 22 transition metals missed by 0.4 eV per atom on average, and a compound carries its elements' errors in proportion.", "The states at the Fermi level are averaged over about 0.1 eV.", "A label such as Ti1 counts that element's sites, in the structure's order.", "The formation energy is relative to ω-Zr (lower in r²SCAN than its usual form), ω-Ti (lower in r²SCAN than its usual form) and N₂ molecules.", "Our list of phases has no other structure of this formula, so none was compared."], "values": {"formation_energy_eV_per_atom": -1.588, "energy_above_hull_meV_per_atom": 85, "cohesive_energy_eV_per_atom": 6.41, "band_gap_eV": 0.0, "states_at_fermi_level_per_eV_per_atom": 0.5, "unenhanced_sommerfeld_coefficient_mJ_per_K2_per_mol_of_atoms": 1.18, "density_g_per_cm3": 5.39, "volume_Å3_per_atom": 11.9, "magnetic_order": "none", "dimensions_of_bonding": 3, "is_polar": false, "nearest_neighbours_Å": {"Ti–N": 2.03, "Zr–N": 2.19}, "neighbours": {"Zr": "6 N (2 at 2.19 and 4 at 2.25 Å), 10 Ti (4 at 2.98, 4 at 3.02 and 2 at 3.09 Å) and 2 Zr at 3.06 Å [ZrN₆ octahedron, angles 86 to 94°]", "Ti1": "4 N at 2.11 Å, 10 Ti (4 at 3.04, 2 at 3.06 and 4 at 3.16 Å) and 2 Zr at 3.09 Å", "Ti2": "3 N (2 at 2.09 and 1 at 2.12 Å), 10 Ti at 2.88 to 3.30 Å and 2 Zr at 3.02 Å", "Ti3": "4 N (1 at 2.03, 2 at 2.11 and 1 at 2.17 Å), 10 Ti at 2.88 to 3.30 Å and 2 Zr at 2.98 Å", "N1": "5 Ti (1 at 2.03, 2 at 2.09 and 2 at 2.11 Å) and 1 Zr at 2.19 Å", "N2": "4 Ti (2 at 2.11, 1 at 2.12 and 1 at 2.17 Å) and 2 Zr at 2.25 Å"}, "lowest_mixture_of_other_formulas": [{"formula": "Ti2N", "space_group": "P4_2/mnm", "share_of_atoms": 0.375, "formation_energy_eV_per_atom": -1.458, "structure_is_from": "the Materials Project"}, {"formula": "Zr2Ti2N3", "space_group": "C2/m", "share_of_atoms": 0.35, "formation_energy_eV_per_atom": -1.76, "structure_is_from": "Alexandria"}, {"formula": "Ti6N5", "space_group": "C2/m", "share_of_atoms": 0.275, "formation_energy_eV_per_atom": -1.854, "structure_is_from": "Alexandria"}], "energy_above_that_mixture_meV_per_atom": 85}, "structure": {"cell": {"a": 13.036, "b": 3.062, "c": 6.178, "beta": 105.13}, "sites": [["Zr", "2a", 0, 0, 0], ["Ti", "2c", 0, 0, 0.5], ["Ti", "4i", 0.3259, 0, 0.6781], ["Ti", "4i", 0.3348, 0, 0.1492], ["N", "4i", 0.1738, 0, 0.0906], ["N", "4i", 0.4936, 0, 0.73]], "relaxed_in": "r²SCAN", "before_relaxation": {"source": "a calculated one from the Alexandria database", "space_group": "C2/m", "cell": {"a": 13.114, "b": 3.077, "c": 6.212, "beta": 105.26}, "sites": [["Zr", "2a", 0, 0, 0], ["Ti", "2c", 0, 0, 0.5], ["Ti", "4i", 0.3262, 0, 0.6784], ["Ti", "4i", 0.3352, 0, 0.1482], ["N", "4i", 0.1746, 0, 0.092], ["N", "4i", 0.4935, 0, 0.7287]]}}, "notes_on_the_results": {"notes": ["Through its 6 N, Zr shares edges with 2 Zr and 10 Ti, and corners with 6 Ti. Through its 4 N, Ti1 shares edges with 2 Zr and 2 Ti, and corners with 4 Zr and 8 Ti (Ti–N–Ti 91 to 97°). Through its 3 N, Ti2 shares edges with 2 Zr and 1 Ti, and corners with 9 Ti (Ti–N–Ti 93 to 177°). Through its 4 N, Ti3 shares edges with 2 Zr and 3 Ti, and corners with 1 Zr and 9 Ti (Ti–N–Ti 91 to 177°).", "No lower state came from starting with parallel or opposed spins. The first, coarse run had moments, which died in the relaxation."]}, "run_times": {"relaxation_and_ground_state": ["The learned potential PET-MAD, first guess at the structure, which DFT may not use (10 atoms): 16 s on 4 vCPUs (AMD EPYC).", "r²SCAN single point, 10 runs: from 7 s (10 atoms, 288 k-points, light settings) to 2.6 min (20 atoms, 144 k-points, spin-polarised, light settings) on 4 vCPUs, summing to 7.3 min.", "r²SCAN single point, 2 runs (10 atoms): 6 s (288 k-points, spin-polarised, light settings) and 7 s (768 k-points) on 16 vCPUs (AMD EPYC).", "r²SCAN relaxation, 3 runs (10 atoms): from 37 s (768 k-points, 5 steps) to 86 s (288 k-points, spin-polarised, 7 steps) on 4 vCPUs (Intel Xeon), summing to 3.2 min.", "r²SCAN single point with band energies (10 atoms, 450 k-points, bands at 497 k-points): 51 s on 4 vCPUs (Intel Xeon Platinum 8375C).", "Together these used 50 vCPU-minutes."]}}